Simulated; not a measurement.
{"formula": "CaNiAg", "space_group": "Imma", "property": "electric field gradients and quadrupole couplings", "method": {"name": "r²SCAN", "program": "our DFT code", "known_error": "In our tests on 74 crystals, 83 quadrupole couplings of various elements lay typically 10% from the measured ones, and within 25% four times in five, though small ones can be far off."}, "notes": ["The gradients are for atoms at rest. Vzz is the tensor's principal value of largest size. A coupling is the size of eQVzz/h, for the isotope's tabulated quadrupole moment Q (Stone, IAEA, INDC(NDS)-0833, 2021).", "The gradient at Ni is less sure than the known error says. In our repeats of gradients over 0.3 × 10²¹ V/m² that passed our other checks, our DFT code's and VASP's sizes differed by over a quarter at 17 of 48 sites of Ni and 12 of 44 of Ir, against 4% of all others."], "caution": "Some of these results are doubtful; see the notes after them.", "structure": {"cell": {"a": 5.571, "b": 5.304, "c": 7.427}, "sites": [["Ca", "4e", 0, 0.25, 0.6356], ["Ni", "4a", 0, 0, 0], ["Ag", "4c", 0.25, 0.25, 0.25]], "relaxed_in": "r²SCAN", "starting_structure": "a guess, made by putting other elements into a known structure and scaling its cell"}, "values": {"sites": {"Ca": {"Vzz_1e21_V_per_m2": -0.18, "asymmetry": 0.97, "isotope": "43Ca", "quadrupole_coupling_size_MHz": 0.178, "highest_NQR_line_MHz": 0.034}, "Ni": {"Vzz_1e21_V_per_m2": -2.46, "asymmetry": 0.61, "isotope": "61Ni", "quadrupole_coupling_size_MHz": 9.65, "highest_NQR_line_MHz": 5.11}, "Ag": {"Vzz_1e21_V_per_m2": -12.6, "asymmetry": 0.07}}}, "ground_state": {"method": "r²SCAN", "program": "our DFT code", "energy_above_hull_meV_per_atom": 103, "magnetic_order": "none"}, "notes_on_the_results": {"notes": ["At Ca, a coarser mesh of k-points changes the gradient by 11%.", "At Ni and Ag, a coarser mesh of k-points may change the gradient by up to a quarter, or by 0.04 × 10²¹ V/m² where it is small.", "Where the asymmetry is near 1, Vzz's sign and axis say little."]}, "run_times": {"this_property": ["Our DFT code, r²SCAN single point with electric field gradients (6 atoms, 3,888 k-points): 21 s on 16 vCPUs (AMD EPYC).", "Our DFT code, r²SCAN single point with electric field gradients (6 atoms, 12×12×12 k-mesh): 36 s on 4 vCPUs (AMD EPYC).", "Together these used 8.0 vCPU-minutes."]}}